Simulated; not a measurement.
{"formula": "Ag2GaSe2S", "space_group": "Cc", "property": "band gap", "method": {"name": "HSE06, without phonons or spin–orbit coupling", "program": "dft", "known_error": "In our tests HSE06 closed several narrow gaps, of up to 0.3 eV, and an optical one of 0.75 eV. A zero can also be false where the real crystal has a lower symmetry."}, "notes": ["The calculation keeps the crystal's symmetry, so it could miss a gap that needs orbitals or charges to order, or atoms to pair."], "values": {"band_gap_eV": 0.0}, "structure": {"cell": {"a": 7.04, "b": 12.488, "c": 6.961, "beta": 108.82}, "sites": [["Ag", "4a", 0, 0.0794, 0], ["Ag", "4a", 0.0125, 0.2458, 0.5153], ["Ga", "4a", 0.0356, 0.4198, 0.0234], ["Se", "4a", 0.401, 0.0742, 0.1524], ["Se", "4a", 0.4018, 0.2397, 0.6253], ["S", "4a", 0.374, 0.4171, 0.1255]], "relaxed_in": "r²SCAN", "starting_structure": "a calculated one from the Open Quantum Materials Database"}, "ground_state": {"method": "r²SCAN", "program": "dft", "energy_above_hull_meV_per_atom": 78, "band_gap_eV": 0.0, "magnetic_order": "none"}, "run_times": {"this_property": ["HSE06 single point with band energies (12 atoms, 4×4×4 k-mesh, bands at 5 k-points): 72 s on 16 vCPUs (AMD EPYC).", "HSE06 single point (12 atoms, 4×4×4 k-mesh): 47 s on 16 vCPUs (AMD EPYC).", "Together these used 32 vCPU-minutes."]}}